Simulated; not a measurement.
{"formula": "Sc5Pd6Ag", "space_group": "Immm", "property": "orbital make-up of the electronic states", "method": {"name": "r²SCAN, with Löwdin's projections of the states", "program": "our DFT code", "known_error": "In our tests on 61 crystals, our DFT code and VASP agreed within 0.05 eV on a centre and 1 point on a share nine times in ten, but another choice of orbitals often changes a share by 10 to 60% of itself, and typically moves a centre by 0.1 eV, or by 0.3 for an early metal's d and 0.7 for a metal's p."}, "notes": ["Our DFT code projects the states on free atoms' orbitals, made orthogonal by Löwdin's method, and our own script averages over energy, so counts and shares are approximate.", "A shell's centre is the mean energy of the middle 80% of its filled states, over all its element's atoms, and its marks are the means around their 10% and 90% points. Its count includes its share of the bonds, so a formally empty shell has one too.", "Energies are from the Fermi level, and states are counted down to −12 eV, or −17 for Sc 3d. A shell may have gaps between its marks, so its centre is a mean and needn't be a level. Weight in a distant band can pull a mark far out, and the centre too.", "Densities of states are of both spins, and are converged to about 5%, except beside narrow peaks and in dips. Those at the Fermi level are averaged over about 0.1 eV, so beside a steep edge they take in its tail.", "The rest of the states lies in shells that aren't named, such as most elements' outer s, or in no orbital, as between the atoms. Most metals' empty p shells aren't projected on, so their neighbours' counts and shares take in part of that weight.", "The d shell of Sc is wide enough to take in part of the neighbours' states, so its weight in the filled states and at the Fermi level can be too high."], "structure": {"cell": {"a": 4.612, "b": 6.62, "c": 13.722}, "sites": [["Sc", "2a", 0, 0, 0], ["Sc", "4i", 0, 0, 0.3481], ["Sc", "4j", 0.5, 0, 0.1719], ["Pd", "4h", 0, 0.275, 0.5], ["Pd", "8l", 0, 0.2379, 0.1727], ["Ag", "2d", 0.5, 0, 0.5]], "relaxed_in": "r²SCAN", "starting_structure": "a calculated one from the Alexandria database"}, "values": {"filled_shells": {"Sc 3d": {"electrons_per_atom": 1.7, "centre_eV": -2.53, "lower_mark_eV": -4.7, "upper_mark_eV": -0.3}, "Pd 4d": {"electrons_per_atom": 9.3, "centre_eV": -3.58, "lower_mark_eV": -4.7, "upper_mark_eV": -2.4}, "Ag 4d": {"electrons_per_atom": 9.8, "centre_eV": -4.88, "lower_mark_eV": -5.4, "upper_mark_eV": -3.1}}, "states_at_the_fermi_level_per_eV_per_atom": 0.61, "mean_states_per_eV_per_atom_in_ranges_from_the_fermi_level": {"−1.5 to 0 eV": 0.43, "−0.3 to 0 eV": 0.56, "0 to 0.3 eV": 0.58, "0 to 1.5 eV": 0.9}, "shares_at_the_fermi_level_percent": {"Sc 3d": 53, "Pd 4d": 14, "Ag 4d": 1, "the rest": 32}, "states_at_the_fermi_level_per_eV_per_atom_of_its_element": {"Sc 3d": 0.78, "Pd 4d": 0.18, "Ag 4d": 0.06}}, "ground_state": {"method": "r²SCAN", "program": "our DFT code", "energy_above_hull_meV_per_atom": 11, "magnetic_order": "none"}, "notes_on_the_results": {"notes": ["Within 1.5 eV of the Fermi level the density of states, per eV and atom and averaged over about 0.1 eV, is highest (1.39) at +1.25 eV. Within 1.5 eV of the Fermi level it is lowest (0.31) at −1.05 eV."]}, "run_times": {"this_property": ["Our DFT code, r²SCAN single point with density of states (12 atoms, 8×8×8 k-mesh, 15×15×15 k-mesh for the density of states): 67 s on 16 vCPUs (AMD EPYC)."]}}